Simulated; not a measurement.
{"material": "NbNi₃ on 6H-SiC(0001)", "family": "contacts to silicon carbide", "design": {"semiconductor": "6H-SiC", "face": "(0001)", "contact": "NbNi3"}, "name": "NbNi₃ on 6H-SiC(0001)", "semiconductor": "6H-SiC", "semiconductor_face": "(0001)", "contact": "NbNi3", "contact_structure": "relaxed from COD 1522733", "contact_space_group": "Pmmn", "spin": "none, so any magnetic order is left out", "terminating_element": null, "segregated_element": null, "method": "Periodic cells of alternating semiconductor and contact, each with two interfaces and its own orientation of the contact, which takes the strain. The learned potential PET-MAD chose each cell's endings and arrangement. Our DFT code then relaxed all but the semiconductor's middle in r²SCAN (PAW, 480 eV). A barrier joins r²SCAN's Fermi level to the bulk's HSE06 band edges through the electrostatic potential in that middle, with spin–orbit coupling in the valence edge. It is the named face's, and the interface energy is the mean of that face's and the opposite one's. The interface energy is against the bulk semiconductor and the strained contact, whose strain energy is the learned potential's, at the chemical potentials given, and against the pure element for any added atoms. A relaxation has settled once its forces are under 0.12 eV/Å and the next step promises under 0.03 eV, or once they are under 0.35 eV/Å and two steps have gained under 0.03 eV.", "check_against_measurements": {"summary": "This method failed its comparison with measurements on such contacts. Against 8 published barriers of cleanly laid or reacted contacts on bare 6H-SiC, it was 0.39 eV off (root mean square), and 0.18 eV too high on average. Seven more, on oxygen-covered 3C-SiC, were 0.71 eV too low. Over all 15, the difference between two contacts was 0.51 eV off, which is worse than the 0.41 eV of predicting none, and had the right sign in only 12 of 23 pairs that differ by 0.2 eV or more. Most compounds, and interface energies, are unchecked. The calculated gaps are 0.11 to 0.14 eV under the measured ones in Hara's thesis (Kyoto University). So these values are this method's, and aren't known to be a real contact's.", "properties": {}}, "notes": ["on this polar face the barrier is rough, as the potential's slope in the semiconductor's middle is followed in a straight line to the face", "every interface is clean and at 0 K; the search lets the outer 3 to 4 Å of each crystal mix, which for a reactive metal can take up most or all of the contact, as that may be only 11 Å thick", "the search is short and can miss the lowest arrangement, and the barriers have no image lowering or band bending", "the k-mesh is shifted to leave out the zone's centre, so states at a band's very edge aren't sampled; a negative barrier means that the Fermi level lies in the band, and its size is rough", "VASP supplied the band edges' small steps from the k-mesh to the true extrema, and the spin–orbit shift", "the search could add or remove outer atoms, so the element that meets the contact needn't be the one that usually ends this face"], "electron_barrier_eV": 1.28, "hole_barrier_eV": 1.63, "hse06_band_gap_eV": 2.91, "interface_energy_J_per_m2": 1.59, "values_are": "means over the cells", "cells_without_a_result": 0, "barrier_standard_error_eV": 0.14, "barrier_standard_error_is": "from the 0.27 eV by which such a contact's cells usually scatter", "chemical_potentials_against_the_elements_eV": {"Si": -0.36, "C": -0.36, "Nb": -0.56, "Ni": -0.19}, "cells": [{"contact_face": "(011)", "contact_strains_percent": [3.9, -3.5], "area_angstrom2": 57.4, "formula": "C56Nb16Ni53Si63", "electron_barrier_eV": 1.16, "hole_barrier_eV": 1.75, "interface_energy_J_per_m2": 1.64, "rough_electron_barrier_at_the_opposite_face_eV": 1.7, "k_mesh": [4, 4, 1], "largest_force_eV_per_angstrom": 0.066, "relaxation_settled": true, "thickest_mixed_layer_angstrom": 1.2, "contact_atoms": 69, "contact_atoms_over_3.6_angstrom_from_the_semiconductors": 43, "structure_from_the_learned_potential": {"lattice_angstrom": [[-1.538, 7.993, 0.0], [-6.153, -5.329, 0.0], [-1.306, -1.551, 36.357]], "species": ["Ni", "Ni", "Ni", "Ni", "Ni", "Ni", "Nb", "Nb", "Nb", "Nb", "Ni", "Ni", "Ni", "Ni", "Ni", "Si", "Ni", "Si", "Si", "Si", "Ni", "Ni", "Si", "Si", "Si", "C", "C", "C", "C", "C", "C", "C", "Si", "Si", "Si", "Si", "Si", "Si", "Si", "C", "C", "C", "C", "C", "C", "C", "Si", "Si", "Si", "Si", "Si", "Si", "Si", "C", "C", "C", "C", "C", "C", "C", "Si", "Si", "Si", "Si", "Si", "Si", "Si", "C", "C", "C", "C", "C", "C", "C", "Si", "Si", "Si", "Si", "Si", "Si", "Si", "C", "C", "C", "C", "C", "C", "C", "Si", "Si", "Si", "Si", "Si", "Si", "Si", "C", "C", "C", "C", "C", "C", "C", "Si", "Si", "Si", "Si", "Si", "Si", "Si", "C", "C", "C", "C", "C", "C", "C", "Si", "Si", "Si", "Si", "Si", "Si", "Si", "C", "C", "C", "C", "C", "C", "C", "Si", "Si", "Si", "Si", "Si", "Si", "Si", "Ni", "Ni", "Ni", "Ni", "Ni", "Ni", "Ni", "Ni", "Ni", "Nb", "Nb", "Nb", "Nb", "Ni", "Ni", "Ni", "Ni", "Ni", "Ni", "Ni", "Ni", "Ni", "Ni", "Ni", "Ni", "Nb", "Nb", "Nb", "Nb", "Ni", "Ni", "Ni", "Ni", "Ni", "Ni", "Ni", "Ni", "Ni", "Ni", "Ni", "Ni", "Nb", "Nb", "Nb", "Nb", "Ni", "Ni", "Ni", "Ni", "Ni", "Ni"], "cartesian_positions_angstrom": [[-1.749, 6.232, -13.942], [-4.779, 3.503, -13.856], [-2.648, -2.051, -13.695], [-5.754, -4.695, -13.679], [-6.157, -1.182, -13.236], [-3.153, 1.633, -12.904], [-2.532, 4.146, -12.773], [-5.739, 1.403, -12.768], [-1.514, -0.207, -12.23], [-4.501, -3.035, -12.187], [-4.03, -0.647, -12.242], [-0.917, 2.278, -11.868], [-4.327, 3.01, -11.126], [-3.811, 5.528, -11.047], [-7.09, 3.114, -11.021], [-6.11, -0.892, -11.049], [-1.491, 6.073, -10.974], [-3.84, 0.788, -10.638], [-2.114, 4.212, -9.783], [-5.955, 1.691, -9.784], [-2.235, 1.925, -9.783], [-4.304, -1.344, -9.802], [-6.031, -3.086, -9.702], [-1.735, -0.701, -9.693], [-5.067, 4.458, -9.613], [-6.121, 1.754, -7.907], [-1.614, 4.438, -7.898], [-3.032, 1.774, -7.885], [-1.537, -0.87, -7.842], [-4.593, -0.911, -7.856], [-6.143, -3.502, -7.825], [-4.664, 4.41, -7.793], [-6.156, -0.044, -7.323], [-6.131, -5.311, -7.281], [-3.101, 0.024, -7.253], [-4.567, 2.622, -7.258], [-1.565, 2.666, -7.228], [-3.106, 5.337, -7.234], [-4.62, -2.626, -7.166], [-4.616, -2.664, -5.296], [-6.165, -0.008, -5.385], [-3.078, 0.004, -5.338], [-4.61, 2.651, -5.35], [0.008, 0.005, -5.373], [-1.538, 2.669, -5.33], [-3.086, 5.333, -5.345], [-6.156, -3.551, -4.715], [-1.539, 4.443, -4.726], [-4.618, -0.88, -4.722], [-6.153, 1.766, -4.739], [-1.539, -0.881, -4.73], [-3.073, 1.773, -4.717], [-4.616, 4.432, -4.716], [-6.153, -3.553, -2.831], [-1.538, 4.441, -2.831], [-4.615, -0.888, -2.831], [-6.153, 1.776, -2.831], [-1.538, -0.888, -2.831], [-3.077, 1.776, -2.831], [-4.615, 4.441, -2.831], [-1.538, 0.888, -2.204], [-3.077, 3.553, -2.204], [-6.153, -1.776, -2.204], [-1.538, 6.217, -2.204], [-3.077, -1.776, -2.204], [-4.615, 0.888, -2.204], [-6.153, 3.553, -2.204], [-1.538, 0.888, -0.317], [-3.077, 3.553, -0.317], [-6.153, -1.776, -0.317], [-1.538, 6.217, -0.317], [-3.077, -1.776, -0.317], [-4.615, 0.888, -0.317], [-6.153, 3.553, -0.317], [-4.615, -2.664, 0.314], [-6.153, 0.0, 0.314], [-3.077, 0.0, 0.314], [-4.615, 2.664, 0.314], [0.0, 0.0, 0.314], [-1.538, 2.664, 0.314], [-3.077, 5.329, 0.314], [-4.615, -2.664, 2.206], [-6.153, 0.0, 2.206], [-3.077, 0.0, 2.206], [-4.615, 2.664, 2.206], [0.0, 0.0, 2.206], [-1.538, 2.664, 2.206], [-3.077, 5.329, 2.206], [-1.538, 0.888, 2.831], [-3.077, 3.553, 2.831], [-6.153, -1.776, 2.831], [-1.538, 6.217, 2.831], [-3.077, -1.776, 2.831], [-4.615, 0.888, 2.831], [-6.153, 3.553, 2.831], [-1.543, 0.892, 4.718], [-3.072, 3.556, 4.721], [-6.151, -1.779, 4.719], [-1.533, 6.224, 4.724], [-3.078, -1.777, 4.726], [-4.62, 0.889, 4.724], [-6.152, 3.546, 4.721], [-6.151, -3.561, 5.342], [-1.53, 4.448, 5.343], [-4.62, -0.887, 5.349], [-6.15, 1.777, 5.368], [-1.536, -0.882, 5.342], [-3.085, 1.779, 5.347], [-4.615, 4.434, 5.344], [-6.149, -3.567, 7.227], [-1.537, -0.876, 7.226], [-4.616, 4.429, 7.231], [-1.525, 4.456, 7.233], [-3.089, 1.78, 7.238], [-4.628, -0.888, 7.241], [-6.147, 1.782, 7.283], [-1.533, 2.664, 7.807], [-3.089, 5.343, 7.826], [-4.611, -2.669, 7.851], [-3.085, -0.01, 7.855], [-1.543, 7.986, 7.903], [-6.143, 0.011, 7.913], [-4.612, 2.672, 7.921], [-1.53, 2.655, 9.659], [-3.106, 5.358, 9.691], [-4.605, -2.683, 9.727], [-3.096, -0.04, 9.737], [-1.554, 7.984, 9.838], [-4.617, 2.66, 9.85], [-6.133, 0.01, 9.852], [-1.617, 4.456, 10.233], [-3.005, 1.7, 10.327], [-6.13, -3.528, 10.357], [-4.592, 4.524, 10.466], [-1.59, -0.899, 10.488], [-4.59, -0.961, 10.511], [-6.173, 1.807, 10.582], [-1.513, 2.847, 11.778], [-4.163, 2.747, 11.9], [-6.702, -0.038, 11.952], [-2.947, -1.651, 12.306], [-6.097, -4.272, 12.512], [-5.386, -1.893, 12.6], [-2.466, 0.818, 12.599], [-2.805, 4.432, 13.14], [-6.013, 1.868, 13.194], [-2.326, 6.883, 13.395], [-5.39, 4.31, 13.468], [-4.296, -0.15, 13.968], [-1.191, 2.502, 14.166], [-3.773, 2.372, 14.259], [-6.849, -0.277, 14.304], [-5.699, -4.73, 14.982], [-2.615, -2.043, 14.935], [-2.03, 0.339, 15.189], [-5.082, -2.302, 15.227], [-5.621, 1.416, 15.626], [-2.579, 4.108, 15.624], [-1.944, 6.491, 15.951], [-5.023, 3.823, 15.964], [-0.789, 2.038, 16.613], [-3.884, -0.595, 16.537], [-6.449, -0.741, 16.77], [-3.376, 1.916, 16.756], [-6.816, 2.779, 17.499], [-3.751, 5.462, 17.482], [-1.716, -0.008, 17.645], [-4.784, -2.658, 17.652], [-5.176, 0.894, 18.285], [-2.101, 3.558, 18.271], [-1.491, 5.96, 18.606], [-4.559, 3.292, 18.603], [-3.575, -0.956, 19.007], [-0.487, 1.692, 19.028], [-6.036, -1.209, 19.307], [-2.965, 1.433, 19.294], [-6.41, 2.315, 19.993], [-3.35, 5.004, 19.97], [-4.39, -3.125, 20.127], [-1.322, -0.456, 20.142], [-4.76, 0.438, 20.847], [-1.718, 3.089, 20.762], [-1.177, 5.607, 21.078], [-4.262, 2.946, 21.074], [-3.146, -1.466, 21.643], [-6.169, -4.168, 21.633], [-5.633, -1.666, 21.854], [-2.548, 0.899, 22.001]]}, "structure_relaxed_in_r2scan": {"lattice_angstrom": [[-1.538, 7.993, 0.0], [-6.153, -5.329, 0.0], [-1.287, -1.563, 36.344]], "species": ["Ni", "Ni", "Ni", "Ni", "Ni", "Ni", "Nb", "Nb", "Nb", "Nb", "Ni", "Ni", "Ni", "Ni", "Ni", "Si", "Ni", "Si", "Si", "Si", "Ni", "Ni", "Si", "Si", "Si", "C", "C", "C", "C", "C", "C", "C", "Si", "Si", "Si", "Si", "Si", "Si", "Si", "C", "C", "C", "C", "C", "C", "C", "Si", "Si", "Si", "Si", "Si", "Si", "Si", "C", "C", "C", "C", "C", "C", "C", "Si", "Si", "Si", "Si", "Si", "Si", "Si", "C", "C", "C", "C", "C", "C", "C", "Si", "Si", "Si", "Si", "Si", "Si", "Si", "C", "C", "C", "C", "C", "C", "C", "Si", "Si", "Si", "Si", "Si", "Si", "Si", "C", "C", "C", "C", "C", "C", "C", "Si", "Si", "Si", "Si", "Si", "Si", "Si", "C", "C", "C", "C", "C", "C", "C", "Si", "Si", "Si", "Si", "Si", "Si", "Si", "C", "C", "C", "C", "C", "C", "C", "Si", "Si", "Si", "Si", "Si", "Si", "Si", "Ni", "Ni", "Ni", "Ni", "Ni", "Ni", "Ni", "Ni", "Ni", "Nb", "Nb", "Nb", "Nb", "Ni", "Ni", "Ni", "Ni", "Ni", "Ni", "Ni", "Ni", "Ni", "Ni", "Ni", "Ni", "Nb", "Nb", "Nb", "Nb", "Ni", "Ni", "Ni", "Ni", "Ni", "Ni", "Ni", "Ni", "Ni", "Ni", "Ni", "Ni", "Nb", "Nb", "Nb", "Nb", "Ni", "Ni", "Ni", "Ni", "Ni", "Ni"], "cartesian_positions_angstrom": [[-1.763, 6.23, -13.928], [-4.787, 3.498, -13.841], [-2.662, -2.047, -13.68], [-5.78, -4.692, -13.668], [-6.181, -1.167, -13.228], [-3.171, 1.641, -12.895], [-2.546, 4.125, -12.761], [-5.746, 1.402, -12.794], [-1.537, -0.176, -12.194], [-4.524, -3.043, -12.187], [-4.045, -0.638, -12.226], [-0.932, 2.296, -11.868], [-4.362, 3.009, -11.137], [-3.791, 5.518, -11.046], [-7.128, 3.109, -11.022], [-6.103, -0.905, -11.038], [-1.478, 6.056, -10.958], [-3.871, 0.79, -10.613], [-2.057, 4.155, -9.766], [-5.964, 1.726, -9.779], [-2.211, 1.87, -9.813], [-4.286, -1.353, -9.82], [-6.021, -3.075, -9.701], [-1.853, -0.716, -9.669], [-5.045, 4.47, -9.604], [-6.117, 1.761, -7.91], [-1.605, 4.439, -7.9], [-3.022, 1.773, -7.873], [-1.538, -0.869, -7.851], [-4.579, -0.912, -7.845], [-6.141, -3.493, -7.836], [-4.66, 4.407, -7.796], [-6.146, -0.036, -7.32], [-6.136, -5.308, -7.291], [-3.091, 0.025, -7.235], [-4.561, 2.623, -7.251], [-1.562, 2.668, -7.218], [-3.101, 5.338, -7.239], [-4.614, -2.629, -7.163], [-4.612, -2.665, -5.297], [-6.16, -0.006, -5.385], [-3.073, 0.005, -5.332], [-4.606, 2.65, -5.348], [0.011, 0.005, -5.376], [-1.532, 2.672, -5.325], [-3.083, 5.332, -5.348], [-6.152, -3.553, -4.714], [-1.536, 4.445, -4.725], [-4.616, -0.88, -4.72], [-6.151, 1.769, -4.737], [-1.536, -0.882, -4.728], [-3.07, 1.774, -4.714], [-4.613, 4.432, -4.715], [-6.153, -3.553, -2.831], [-1.538, 4.441, -2.831], [-4.615, -0.888, -2.831], [-6.153, 1.776, -2.831], [-1.538, -0.888, -2.831], [-3.077, 1.776, -2.831], [-4.615, 4.441, -2.831], [-1.538, 0.888, -2.204], [-3.077, 3.553, -2.204], [-6.153, -1.776, -2.204], [-1.538, 6.217, -2.204], [-3.077, -1.776, -2.204], [-4.615, 0.888, -2.204], [-6.153, 3.553, -2.204], [-1.538, 0.888, -0.317], [-3.077, 3.553, -0.317], [-6.153, -1.776, -0.317], [-1.538, 6.217, -0.317], [-3.077, -1.776, -0.317], [-4.615, 0.888, -0.317], [-6.153, 3.553, -0.317], [-4.615, -2.664, 0.314], [-6.153, 0.0, 0.314], [-3.077, 0.0, 0.314], [-4.615, 2.664, 0.314], [0.0, 0.0, 0.314], [-1.538, 2.664, 0.314], [-3.077, 5.329, 0.314], [-4.615, -2.664, 2.206], [-6.153, 0.0, 2.206], [-3.077, 0.0, 2.206], [-4.615, 2.664, 2.206], [0.0, 0.0, 2.206], [-1.538, 2.664, 2.206], [-3.077, 5.329, 2.206], [-1.538, 0.888, 2.831], [-3.077, 3.553, 2.831], [-6.153, -1.776, 2.831], [-1.538, 6.217, 2.831], [-3.077, -1.776, 2.831], [-4.615, 0.888, 2.831], [-6.153, 3.553, 2.831], [-1.543, 0.888, 4.717], [-3.074, 3.551, 4.72], [-6.154, -1.782, 4.719], [-1.536, 6.22, 4.723], [-3.079, -1.78, 4.726], [-4.62, 0.886, 4.724], [-6.154, 3.546, 4.719], [-6.154, -3.563, 5.339], [-1.533, 4.443, 5.34], [-4.621, -0.891, 5.348], [-6.152, 1.775, 5.36], [-1.538, -0.885, 5.342], [-3.083, 1.775, 5.344], [-4.616, 4.431, 5.342], [-6.153, -3.57, 7.224], [-1.538, -0.885, 7.229], [-4.618, 4.424, 7.228], [-1.531, 4.446, 7.229], [-3.084, 1.772, 7.235], [-4.626, -0.896, 7.241], [-6.149, 1.776, 7.27], [-1.534, 2.658, 7.815], [-3.091, 5.332, 7.83], [-4.615, -2.68, 7.851], [-3.084, -0.016, 7.858], [-1.542, 7.981, 7.895], [-6.147, 0.003, 7.895], [-4.609, 2.663, 7.906], [-1.528, 2.645, 9.678], [-3.102, 5.343, 9.697], [-4.608, -2.702, 9.722], [-3.096, -0.046, 9.744], [-1.551, 7.97, 9.824], [-4.605, 2.65, 9.829], [-6.13, -0.006, 9.825], [-1.607, 4.449, 10.234], [-3.009, 1.697, 10.342], [-6.132, -3.545, 10.367], [-4.599, 4.51, 10.469], [-1.583, -0.916, 10.484], [-4.596, -0.979, 10.498], [-6.161, 1.791, 10.524], [-1.492, 2.88, 11.826], [-4.231, 2.749, 11.892], [-6.704, 0.035, 11.939], [-2.964, -1.627, 12.292], [-6.094, -4.242, 12.537], [-5.39, -1.842, 12.633], [-2.454, 0.862, 12.636], [-2.821, 4.449, 13.142], [-6.025, 1.876, 13.273], [-2.318, 6.879, 13.402], [-5.403, 4.341, 13.474], [-4.274, -0.107, 13.975], [-1.187, 2.509, 14.206], [-3.767, 2.39, 14.281], [-6.83, -0.295, 14.314], [-5.711, -4.712, 15.007], [-2.613, -2.036, 14.953], [-2.025, 0.338, 15.206], [-5.081, -2.268, 15.226], [-5.623, 1.422, 15.643], [-2.579, 4.122, 15.635], [-1.939, 6.49, 15.971], [-5.022, 3.83, 15.975], [-0.796, 2.063, 16.64], [-3.895, -0.565, 16.558], [-6.45, -0.731, 16.789], [-3.371, 1.929, 16.762], [-6.808, 2.792, 17.511], [-3.747, 5.471, 17.493], [-1.696, -0.02, 17.641], [-4.768, -2.662, 17.644], [-5.176, 0.905, 18.292], [-2.097, 3.561, 18.276], [-1.492, 5.97, 18.6], [-4.557, 3.294, 18.603], [-3.576, -0.949, 19.01], [-0.481, 1.686, 19.04], [-6.03, -1.207, 19.311], [-2.963, 1.43, 19.298], [-6.421, 2.337, 20.005], [-3.361, 5.01, 19.969], [-4.383, -3.122, 20.12], [-1.318, -0.457, 20.132], [-4.762, 0.441, 20.857], [-1.713, 3.085, 20.757], [-1.167, 5.592, 21.057], [-4.246, 2.939, 21.066], [-3.136, -1.473, 21.64], [-6.167, -4.173, 21.628], [-5.62, -1.687, 21.855], [-2.535, 0.889, 21.983]]}}, {"contact_face": "(101)", "contact_strains_percent": [5.2, -0.3], "area_angstrom2": 32.8, "formula": "C32Nb8Ni28Si36", "electron_barrier_eV": 1.26, "hole_barrier_eV": 1.65, "interface_energy_J_per_m2": 1.59, "rough_electron_barrier_at_the_opposite_face_eV": 1.03, "k_mesh": [6, 4, 1], "largest_force_eV_per_angstrom": 0.053, "relaxation_settled": true, "thickest_mixed_layer_angstrom": 0.0, "contact_atoms": 36, "contact_atoms_over_3.6_angstrom_from_the_semiconductors": 22, "structure_from_the_learned_potential": {"lattice_angstrom": [[0.0, 5.329, 0.0], [-6.153, 0.0, 0.0], [2.648, 2.377, 35.459]], "species": ["Ni", "Ni", "Nb", "Ni", "Nb", "Ni", "Ni", "Ni", "Ni", "Ni", "Si", "Si", "Si", "Si", "C", "C", "C", "C", "Si", "Si", "Si", "Si", "C", "C", "C", "C", "Si", "Si", "Si", "Si", "C", "C", "C", "C", "Si", "Si", "Si", "Si", "C", "C", "C", "C", "Si", "Si", "Si", "Si", "C", "C", "C", "C", "Si", "Si", "Si", "Si", "C", "C", "C", "C", "Si", "Si", "Si", "Si", "C", "C", "C", "C", "Si", "Si", "Si", "Si", "C", "C", "C", "C", "Si", "Si", "Si", "Si", "Ni", "Ni", "Ni", "Ni", "Ni", "Nb", "Ni", "Nb", "Ni", "Ni", "Ni", "Ni", "Nb", "Ni", "Ni", "Nb", "Ni", "Ni", "Ni", "Ni", "Nb", "Ni", "Ni", "Nb", "Ni", "Ni"], "cartesian_positions_angstrom": [[-0.179, 0.45, -13.936], [-0.179, 3.084, -13.936], [-4.355, 1.768, -13.003], [-4.457, 4.43, -12.931], [-1.821, 4.432, -12.608], [-1.749, 1.765, -12.497], [-5.957, 0.36, -11.306], [-5.962, 3.167, -11.304], [-3.397, 0.36, -11.065], [-3.388, 3.171, -11.066], [-1.566, 4.45, -9.928], [-4.754, 4.423, -9.804], [-0.329, 1.763, -9.682], [-2.66, 1.764, -9.592], [-1.543, 4.437, -7.947], [-4.64, 4.436, -7.905], [-6.136, 1.779, -7.835], [-3.065, 1.78, -7.786], [-3.082, 5.314, -7.26], [-0.014, 5.324, -7.251], [-4.61, 2.663, -7.237], [-1.523, 2.68, -7.203], [-3.08, 5.317, -5.36], [-4.616, 2.668, -5.346], [-0.007, -0.004, -5.356], [-1.533, 2.676, -5.328], [-4.618, 4.439, -4.717], [0.003, 1.777, -4.715], [-1.541, 4.444, -4.708], [-3.077, 1.774, -4.721], [-4.615, 4.441, -2.831], [0.0, 1.776, -2.831], [-1.538, 4.441, -2.831], [-3.077, 1.776, -2.831], [0.0, 3.553, -2.204], [-1.538, 0.888, -2.204], [-3.077, 3.553, -2.204], [-4.615, 0.888, -2.204], [0.0, 3.553, -0.317], [-1.538, 0.888, -0.317], [-3.077, 3.553, -0.317], [-4.615, 0.888, -0.317], [-3.077, 5.329, 0.314], [-4.615, 2.664, 0.314], [0.0, 0.0, 0.314], [-1.538, 2.664, 0.314], [-3.077, 5.329, 2.206], [-4.615, 2.664, 2.206], [0.0, 0.0, 2.206], [-1.538, 2.664, 2.206], [0.0, 3.553, 2.831], [-1.538, 0.888, 2.831], [-3.077, 3.553, 2.831], [-4.615, 0.888, 2.831], [0.001, 3.553, 4.723], [-1.539, 0.889, 4.719], [-3.075, 3.555, 4.724], [-4.616, 0.888, 4.718], [-4.614, 4.444, 5.347], [-0.001, 1.774, 5.344], [-1.535, 4.445, 5.35], [-3.079, 1.775, 5.346], [-4.613, 4.446, 7.241], [-3.083, 1.774, 7.239], [-0.002, 1.77, 7.235], [-1.53, 4.449, 7.247], [-1.538, 2.666, 7.84], [-4.628, 2.673, 7.857], [-3.076, 5.323, 7.873], [-6.14, 5.333, 7.89], [-4.646, 2.672, 9.744], [-1.54, 2.66, 9.733], [-3.083, 5.306, 9.781], [-6.122, 5.328, 9.816], [-3.114, 1.783, 10.28], [-1.499, 4.416, 10.394], [-6.159, 1.799, 10.445], [-4.605, 4.404, 10.537], [-2.704, 0.188, 11.968], [-2.487, 2.865, 12.118], [-0.068, 0.107, 12.232], [-6.198, 2.754, 12.517], [-4.278, 1.487, 13.42], [-4.216, 4.127, 13.446], [-1.554, 4.198, 13.89], [-1.665, 1.441, 13.99], [-5.798, 0.158, 14.899], [-5.808, 2.827, 14.967], [-3.318, 0.174, 15.436], [-3.305, 2.782, 15.443], [-1.282, 4.152, 16.414], [-1.363, 1.483, 16.518], [-4.874, 4.15, 16.89], [-4.963, 1.473, 16.996], [-2.932, 0.13, 17.935], [-2.933, 2.831, 17.936], [-0.431, 0.165, 18.478], [-0.43, 2.797, 18.478], [-4.546, 4.144, 19.42], [-4.637, 1.481, 19.547], [-2.008, 4.144, 19.908], [-2.09, 1.48, 19.984], [-0.067, 0.097, 20.955], [-0.069, 2.862, 20.956]]}, "structure_relaxed_in_r2scan": {"lattice_angstrom": [[0.0, 5.329, 0.0], [-6.153, 0.0, 0.0], [2.726, 2.377, 35.444]], "species": ["Ni", "Ni", "Nb", "Ni", "Nb", "Ni", "Ni", "Ni", "Ni", "Ni", "Si", "Si", "Si", "Si", "C", "C", "C", "C", "Si", "Si", "Si", "Si", "C", "C", "C", "C", "Si", "Si", "Si", "Si", "C", "C", "C", "C", "Si", "Si", "Si", "Si", "C", "C", "C", "C", "Si", "Si", "Si", "Si", "C", "C", "C", "C", "Si", "Si", "Si", "Si", "C", "C", "C", "C", "Si", "Si", "Si", "Si", "C", "C", "C", "C", "Si", "Si", "Si", "Si", "C", "C", "C", "C", "Si", "Si", "Si", "Si", "Ni", "Ni", "Ni", "Ni", "Ni", "Nb", "Ni", "Nb", "Ni", "Ni", "Ni", "Ni", "Nb", "Ni", "Ni", "Nb", "Ni", "Ni", "Ni", "Ni", "Nb", "Ni", "Ni", "Nb", "Ni", "Ni"], "cartesian_positions_angstrom": [[-0.218, 0.477, -13.902], [-0.218, 3.063, -13.902], [-4.392, 1.768, -12.931], [-4.496, 4.436, -12.916], [-1.84, 4.433, -12.621], [-1.806, 1.769, -12.47], [-5.967, 0.34, -11.275], [-5.964, 3.199, -11.28], [-3.393, 0.331, -11.051], [-3.398, 3.206, -11.055], [-1.567, 4.424, -9.914], [-4.769, 4.434, -9.775], [-0.305, 1.775, -9.677], [-2.626, 1.774, -9.619], [-1.538, 4.436, -7.946], [-4.639, 4.436, -7.894], [-6.124, 1.776, -7.834], [-3.057, 1.779, -7.807], [-3.079, 5.319, -7.267], [-0.01, 5.326, -7.247], [-4.601, 2.661, -7.243], [-1.516, 2.676, -7.211], [-3.075, 5.321, -5.362], [-4.608, 2.669, -5.347], [-0.004, -0.002, -5.352], [-1.528, 2.677, -5.331], [-4.614, 4.438, -4.72], [0.008, 1.778, -4.718], [-1.538, 4.445, -4.712], [-3.073, 1.776, -4.724], [-4.615, 4.441, -2.831], [0.0, 1.776, -2.831], [-1.538, 4.441, -2.831], [-3.077, 1.776, -2.831], [0.0, 3.553, -2.204], [-1.538, 0.888, -2.204], [-3.077, 3.553, -2.204], [-4.615, 0.888, -2.204], [0.0, 3.553, -0.317], [-1.538, 0.888, -0.317], [-3.077, 3.553, -0.317], [-4.615, 0.888, -0.317], [-3.077, 5.329, 0.314], [-4.615, 2.664, 0.314], [0.0, 0.0, 0.314], [-1.538, 2.664, 0.314], [-3.077, 5.329, 2.206], [-4.615, 2.664, 2.206], [0.0, 0.0, 2.206], [-1.538, 2.664, 2.206], [0.0, 3.553, 2.831], [-1.538, 0.888, 2.831], [-3.077, 3.553, 2.831], [-4.615, 0.888, 2.831], [0.01, 3.552, 4.721], [-1.531, 0.888, 4.714], [-3.067, 3.552, 4.722], [-4.607, 0.885, 4.714], [-4.603, 4.443, 5.35], [0.01, 1.772, 5.342], [-1.527, 4.446, 5.347], [-3.07, 1.772, 5.345], [-4.592, 4.443, 7.243], [-3.066, 1.768, 7.232], [0.017, 1.768, 7.226], [-1.515, 4.448, 7.237], [-1.519, 2.666, 7.831], [-4.608, 2.667, 7.862], [-3.054, 5.321, 7.883], [-6.123, 5.329, 7.886], [-4.615, 2.659, 9.744], [-1.508, 2.655, 9.704], [-3.049, 5.308, 9.794], [-6.096, 5.32, 9.798], [-3.07, 1.794, 10.297], [-1.462, 4.398, 10.41], [-6.143, 1.787, 10.443], [-4.589, 4.391, 10.547], [-2.743, 0.172, 11.969], [-2.638, 2.875, 12.207], [-0.18, 0.197, 12.338], [-6.279, 2.823, 12.496], [-4.37, 1.495, 13.448], [-4.325, 4.175, 13.47], [-1.616, 4.202, 13.917], [-1.714, 1.452, 14.01], [-5.862, 0.191, 14.962], [-5.868, 2.831, 14.993], [-3.362, 0.173, 15.453], [-3.355, 2.804, 15.444], [-1.332, 4.151, 16.446], [-1.406, 1.487, 16.553], [-4.912, 4.158, 16.912], [-4.99, 1.485, 17.027], [-2.965, 0.149, 17.964], [-2.967, 2.816, 17.963], [-0.445, 0.154, 18.498], [-0.445, 2.813, 18.496], [-4.547, 4.145, 19.437], [-4.645, 1.482, 19.576], [-2.015, 4.147, 19.938], [-2.093, 1.482, 20.004], [-0.064, 0.106, 20.966], [-0.065, 2.856, 20.965]]}}, {"contact_face": "(001)", "contact_strains_percent": [5.2, -2.7], "area_angstrom2": 65.6, "formula": "C64Nb18Ni54Si72", "electron_barrier_eV": 1.36, "hole_barrier_eV": 1.55, "interface_energy_J_per_m2": 1.66, "rough_electron_barrier_at_the_opposite_face_eV": 0.79, "k_mesh": [6, 2, 1], "largest_force_eV_per_angstrom": 0.048, "relaxation_settled": true, "thickest_mixed_layer_angstrom": 0.0, "contact_atoms": 72, "contact_atoms_over_3.6_angstrom_from_the_semiconductors": 48, "structure_from_the_learned_potential": {"lattice_angstrom": [[0.0, 5.329, 0.0], [-12.307, 0.0, 0.0], [1.528, -0.582, 35.465]], "species": ["Ni", "Ni", "Ni", "Ni", "Ni", "Ni", "Ni", "Nb", "Ni", "Ni", "Nb", "Nb", "Nb", "Ni", "Ni", "Nb", "Nb", "Ni", "Ni", "Ni", "Ni", "Ni", "Ni", "Ni", "Si", "Si", "Si", "Si", "Si", "Si", "Si", "Si", "C", "C", "C", "C", "C", "C", "C", "C", "Si", "Si", "Si", "Si", "Si", "Si", "Si", "Si", "C", "C", "C", "C", "C", "C", "C", "C", "Si", "Si", "Si", "Si", "Si", "Si", "Si", "Si", "C", "C", "C", "C", "C", "C", "C", "C", "Si", "Si", "Si", "Si", "Si", "Si", "Si", "Si", "C", "C", "C", "C", "C", "C", "C", "C", "Si", "Si", "Si", "Si", "Si", "Si", "Si", "Si", "C", "C", "C", "C", "C", "C", "C", "C", "Si", "Si", "Si", "Si", "Si", "Si", "Si", "Si", "C", "C", "C", "C", "C", "C", "C", "C", "Si", "Si", "Si", "Si", "Si", "Si", "Si", "Si", "C", "C", "C", "C", "C", "C", "C", "C", "Si", "Si", "Si", "Si", "Si", "Si", "Si", "Si", "C", "C", "C", "C", "C", "C", "C", "C", "Si", "Si", "Si", "Si", "Si", "Si", "Si", "Si", "Ni", "Ni", "Ni", "Ni", "Ni", "Ni", "Ni", "Ni", "Ni", "Nb", "Nb", "Nb", "Nb", "Nb", "Nb", "Ni", "Ni", "Ni", "Ni", "Ni", "Ni", "Ni", "Ni", "Ni", "Ni", "Ni", "Ni", "Ni", "Ni", "Ni", "Ni", "Ni", "Ni", "Nb", "Nb", "Nb", "Nb", "Nb", "Nb", "Ni", "Ni", "Ni", "Ni", "Ni", "Ni", "Ni", "Ni", "Ni"], "cartesian_positions_angstrom": [[-4.671, 0.814, -14.284], [-8.776, 3.498, -14.269], [-8.759, 0.744, -14.268], [-0.562, 3.506, -14.262], [-0.583, 0.747, -14.261], [-4.671, 3.592, -14.233], [-10.817, 4.821, -13.664], [-10.83, 2.128, -13.58], [-2.57, 4.82, -13.464], [-6.769, 4.824, -13.463], [-2.645, 2.184, -13.474], [-6.698, 2.182, -13.466], [-4.674, 4.997, -12.096], [-8.775, 2.096, -12.087], [-0.575, 2.1, -12.064], [-8.904, 4.614, -12.006], [-0.404, 4.64, -11.99], [-4.671, 2.158, -11.923], [-10.813, 0.789, -11.327], [-2.452, 0.76, -11.237], [-6.915, 0.772, -11.194], [-2.718, 3.5, -11.103], [-6.605, 3.494, -11.082], [-10.852, 3.058, -11.111], [-9.081, 1.531, -9.95], [-0.193, 1.468, -9.947], [-4.639, 4.003, -9.745], [-10.514, 4.623, -9.715], [-1.539, 4.648, -9.67], [-5.835, 1.842, -9.656], [-3.44, 1.847, -9.658], [-7.794, 4.638, -9.644], [-0.033, 1.765, -7.992], [-9.204, 1.776, -7.98], [-4.62, 4.414, -7.855], [-10.752, 4.474, -7.866], [-1.547, 4.449, -7.828], [-3.098, 1.771, -7.81], [-6.145, 1.771, -7.803], [-7.684, 4.457, -7.804], [-10.772, 2.66, -7.352], [-1.544, 2.652, -7.262], [-7.692, 2.66, -7.25], [-12.306, 0.015, -7.245], [-3.097, 5.323, -7.214], [-6.136, 5.326, -7.206], [-9.222, 0.027, -7.212], [-4.62, 2.661, -7.157], [-9.232, 0.012, -5.339], [-10.771, 2.658, -5.414], [-6.148, 5.324, -5.328], [-7.703, 2.663, -5.356], [-3.082, 5.323, -5.333], [-4.617, 2.663, -5.299], [0.001, 0.007, -5.36], [-1.531, 2.66, -5.365], [-10.77, 4.436, -4.731], [0.006, 1.78, -4.727], [-7.693, 4.44, -4.713], [-9.238, 1.784, -4.72], [-4.615, 4.439, -4.694], [-6.162, 1.774, -4.704], [-1.536, 4.438, -4.719], [-3.07, 1.774, -4.707], [-10.768, 4.441, -2.831], [0.0, 1.776, -2.831], [-7.692, 4.441, -2.831], [-9.23, 1.776, -2.831], [-4.615, 4.441, -2.831], [-6.153, 1.776, -2.831], [-1.538, 4.441, -2.831], [-3.077, 1.776, -2.831], [0.0, 3.553, -2.204], [-1.538, 0.888, -2.204], [-9.23, 3.553, -2.204], [-10.768, 0.888, -2.204], [-6.153, 3.553, -2.204], [-7.692, 0.888, -2.204], [-3.077, 3.553, -2.204], [-4.615, 0.888, -2.204], [0.0, 3.553, -0.317], [-1.538, 0.888, -0.317], [-9.23, 3.553, -0.317], [-10.768, 0.888, -0.317], [-6.153, 3.553, -0.317], [-7.692, 0.888, -0.317], [-3.077, 3.553, -0.317], [-4.615, 0.888, -0.317], [-9.23, 0.0, 0.314], [-10.768, 2.664, 0.314], [-6.153, 5.329, 0.314], [-7.692, 2.664, 0.314], [-3.077, 5.329, 0.314], [-4.615, 2.664, 0.314], [0.0, 0.0, 0.314], [-1.538, 2.664, 0.314], [-9.23, 0.0, 2.206], [-10.768, 2.664, 2.206], [-6.153, 5.329, 2.206], [-7.692, 2.664, 2.206], [-3.077, 5.329, 2.206], [-4.615, 2.664, 2.206], [0.0, 0.0, 2.206], [-1.538, 2.664, 2.206], [0.0, 3.553, 2.831], [-1.538, 0.888, 2.831], [-9.23, 3.553, 2.831], [-10.768, 0.888, 2.831], [-6.153, 3.553, 2.831], [-7.692, 0.888, 2.831], [-3.077, 3.553, 2.831], [-4.615, 0.888, 2.831], [-0.004, 3.553, 4.721], [-1.54, 0.887, 4.723], [-9.231, 3.557, 4.714], [-10.77, 0.891, 4.716], [-6.15, 3.555, 4.718], [-7.691, 0.892, 4.715], [-3.076, 3.548, 4.724], [-4.613, 0.888, 4.722], [-10.772, 4.443, 5.342], [-0.001, 1.776, 5.35], [-7.69, 4.444, 5.34], [-9.231, 1.781, 5.338], [-4.61, 4.441, 5.352], [-6.153, 1.778, 5.345], [-1.542, 4.441, 5.355], [-3.076, 1.771, 5.362], [-7.69, 4.447, 7.222], [-9.23, 1.786, 7.222], [-10.773, 4.446, 7.227], [-6.157, 1.778, 7.232], [-12.304, 1.776, 7.24], [-4.608, 4.441, 7.244], [-1.544, 4.44, 7.25], [-3.078, 1.767, 7.261], [-9.232, 0.011, 7.844], [-7.695, 2.673, 7.85], [-6.149, 5.328, 7.858], [-10.764, 2.672, 7.855], [-4.623, 2.667, 7.869], [-1.534, 2.666, 7.875], [-0.004, 5.326, 7.871], [-3.077, 5.318, 7.911], [-9.231, 0.016, 9.724], [-7.708, 2.678, 9.743], [-6.154, 5.324, 9.753], [-10.754, 2.677, 9.754], [-4.638, 2.662, 9.768], [-1.526, 2.661, 9.775], [-12.31, 5.32, 9.775], [-3.081, 5.303, 9.828], [-3.083, 1.793, 10.37], [-7.713, 4.464, 10.374], [-6.186, 1.768, 10.385], [-12.282, 1.77, 10.386], [-10.738, 4.457, 10.397], [-9.226, 1.78, 10.448], [-4.656, 4.413, 10.515], [-1.511, 4.413, 10.531], [-3.133, 0.161, 12.097], [-7.269, 2.876, 12.186], [-11.318, 2.88, 12.232], [-11.362, 0.272, 12.307], [-7.229, 0.272, 12.326], [-3.139, 2.829, 12.418], [-9.302, 4.207, 12.81], [-5.156, 4.244, 12.881], [-1.117, 4.254, 12.896], [-1.118, 1.592, 13.123], [-5.157, 1.574, 13.12], [-9.299, 1.498, 13.137], [-7.244, 4.209, 14.416], [-11.345, 4.224, 14.43], [-3.143, 4.32, 14.466], [-7.235, 1.57, 14.614], [-11.354, 1.576, 14.621], [-3.14, 1.615, 14.704], [-5.186, 2.912, 15.273], [-1.095, 2.918, 15.276], [-1.084, 0.288, 15.281], [-5.199, 0.281, 15.28], [-9.294, 2.871, 15.276], [-9.291, 0.226, 15.292], [-3.141, 0.241, 16.746], [-7.237, 0.206, 16.713], [-11.353, 0.212, 16.718], [-3.14, 2.974, 16.744], [-7.236, 2.936, 16.71], [-11.351, 2.94, 16.716], [-1.092, 4.258, 17.416], [-5.189, 4.255, 17.413], [-9.294, 4.231, 17.399], [-1.091, 1.597, 17.567], [-5.194, 1.594, 17.564], [-9.295, 1.569, 17.521], [-3.143, 4.26, 18.944], [-7.235, 4.234, 18.921], [-11.354, 4.237, 18.926], [-3.141, 1.605, 19.101], [-7.241, 1.567, 19.078], [-11.347, 1.57, 19.085], [-1.088, 0.273, 19.78], [-5.195, 0.275, 19.78], [-9.294, 0.25, 19.715], [-1.089, 2.913, 19.786], [-5.192, 2.909, 19.786], [-9.295, 2.893, 19.711]]}, "structure_relaxed_in_r2scan": {"lattice_angstrom": [[0.0, 5.329, 0.0], [-12.307, 0.0, 0.0], [1.502, -0.602, 35.44]], "species": ["Ni", "Ni", "Ni", "Ni", "Ni", "Ni", "Ni", "Nb", "Ni", "Ni", "Nb", "Nb", "Nb", "Ni", "Ni", "Nb", "Nb", "Ni", "Ni", "Ni", "Ni", "Ni", "Ni", "Ni", "Si", "Si", "Si", "Si", "Si", "Si", "Si", "Si", "C", "C", "C", "C", "C", "C", "C", "C", "Si", "Si", "Si", "Si", "Si", "Si", "Si", "Si", "C", "C", "C", "C", "C", "C", "C", "C", "Si", "Si", "Si", "Si", "Si", "Si", "Si", "Si", "C", "C", "C", "C", "C", "C", "C", "C", "Si", "Si", "Si", "Si", "Si", "Si", "Si", "Si", "C", "C", "C", "C", "C", "C", "C", "C", "Si", "Si", "Si", "Si", "Si", "Si", "Si", "Si", "C", "C", "C", "C", "C", "C", "C", "C", "Si", "Si", "Si", "Si", "Si", "Si", "Si", "Si", "C", "C", "C", "C", "C", "C", "C", "C", "Si", "Si", "Si", "Si", "Si", "Si", "Si", "Si", "C", "C", "C", "C", "C", "C", "C", "C", "Si", "Si", "Si", "Si", "Si", "Si", "Si", "Si", "C", "C", "C", "C", "C", "C", "C", "C", "Si", "Si", "Si", "Si", "Si", "Si", "Si", "Si", "Ni", "Ni", "Ni", "Ni", "Ni", "Ni", "Ni", "Ni", "Ni", "Nb", "Nb", "Nb", "Nb", "Nb", "Nb", "Ni", "Ni", "Ni", "Ni", "Ni", "Ni", "Ni", "Ni", "Ni", "Ni", "Ni", "Ni", "Ni", "Ni", "Ni", "Ni", "Ni", "Ni", "Nb", "Nb", "Nb", "Nb", "Nb", "Nb", "Ni", "Ni", "Ni", "Ni", "Ni", "Ni", "Ni", "Ni", "Ni"], "cartesian_positions_angstrom": [[-4.64, 0.833, -14.259], [-8.749, 3.502, -14.244], [-8.722, 0.726, -14.244], [-0.532, 3.508, -14.241], [-0.561, 0.729, -14.239], [-4.64, 3.63, -14.194], [-10.792, 4.83, -13.646], [-10.796, 2.141, -13.589], [-2.526, 4.828, -13.391], [-6.752, 4.831, -13.391], [-2.606, 2.188, -13.479], [-6.673, 2.188, -13.477], [-4.64, 5.113, -12.009], [-8.763, 2.059, -12.077], [-0.521, 2.062, -12.066], [-8.918, 4.52, -11.903], [-0.345, 4.53, -11.892], [-4.637, 2.22, -11.943], [-10.785, 0.769, -11.366], [-2.361, 0.758, -11.167], [-6.924, 0.771, -11.158], [-2.72, 3.502, -11.08], [-6.55, 3.5, -11.078], [-10.796, 2.972, -11.05], [-9.088, 1.481, -9.946], [-0.16, 1.478, -9.943], [-4.628, 3.987, -9.72], [-10.742, 4.618, -9.731], [-1.502, 4.607, -9.645], [-5.816, 1.857, -9.652], [-3.438, 1.861, -9.652], [-7.762, 4.612, -9.642], [-0.04, 1.767, -7.998], [-9.204, 1.769, -7.997], [-4.621, 4.413, -7.85], [-10.771, 4.483, -7.871], [-1.551, 4.456, -7.815], [-3.102, 1.772, -7.799], [-6.142, 1.774, -7.798], [-7.691, 4.459, -7.812], [-10.774, 2.662, -7.369], [-1.549, 2.654, -7.264], [-7.694, 2.656, -7.262], [-12.314, 0.023, -7.233], [-3.102, 5.326, -7.212], [-6.139, 5.328, -7.212], [-9.232, 0.025, -7.227], [-4.621, 2.664, -7.149], [-9.234, 0.012, -5.344], [-10.773, 2.661, -5.418], [-6.15, 5.325, -5.327], [-7.705, 2.662, -5.358], [-3.087, 5.323, -5.328], [-4.618, 2.665, -5.29], [-0.002, 0.011, -5.349], [-1.532, 2.661, -5.359], [-10.771, 4.438, -4.735], [0.005, 1.783, -4.728], [-7.695, 4.439, -4.719], [-9.241, 1.785, -4.726], [-4.619, 4.441, -4.694], [-6.164, 1.774, -4.707], [-1.54, 4.439, -4.72], [-3.072, 1.773, -4.708], [-10.768, 4.441, -2.831], [0.0, 1.776, -2.831], [-7.692, 4.441, -2.831], [-9.23, 1.776, -2.831], [-4.615, 4.441, -2.831], [-6.153, 1.776, -2.831], [-1.538, 4.441, -2.831], [-3.077, 1.776, -2.831], [0.0, 3.553, -2.204], [-1.538, 0.888, -2.204], [-9.23, 3.553, -2.204], [-10.768, 0.888, -2.204], [-6.153, 3.553, -2.204], [-7.692, 0.888, -2.204], [-3.077, 3.553, -2.204], [-4.615, 0.888, -2.204], [0.0, 3.553, -0.317], [-1.538, 0.888, -0.317], [-9.23, 3.553, -0.317], [-10.768, 0.888, -0.317], [-6.153, 3.553, -0.317], [-7.692, 0.888, -0.317], [-3.077, 3.553, -0.317], [-4.615, 0.888, -0.317], [-9.23, 0.0, 0.314], [-10.768, 2.664, 0.314], [-6.153, 5.329, 0.314], [-7.692, 2.664, 0.314], [-3.077, 5.329, 0.314], [-4.615, 2.664, 0.314], [0.0, 0.0, 0.314], [-1.538, 2.664, 0.314], [-9.23, 0.0, 2.206], [-10.768, 2.664, 2.206], [-6.153, 5.329, 2.206], [-7.692, 2.664, 2.206], [-3.077, 5.329, 2.206], [-4.615, 2.664, 2.206], [0.0, 0.0, 2.206], [-1.538, 2.664, 2.206], [0.0, 3.553, 2.831], [-1.538, 0.888, 2.831], [-9.23, 3.553, 2.831], [-10.768, 0.888, 2.831], [-6.153, 3.553, 2.831], [-7.692, 0.888, 2.831], [-3.077, 3.553, 2.831], [-4.615, 0.888, 2.831], [-0.004, 3.555, 4.717], [-1.54, 0.888, 4.721], [-9.231, 3.559, 4.712], [-10.771, 0.893, 4.712], [-6.151, 3.556, 4.716], [-7.691, 0.894, 4.712], [-3.077, 3.55, 4.723], [-4.614, 0.889, 4.72], [-10.772, 4.447, 5.339], [-0.002, 1.779, 5.347], [-7.69, 4.447, 5.338], [-9.231, 1.783, 5.337], [-4.612, 4.443, 5.351], [-6.153, 1.78, 5.344], [-1.542, 4.442, 5.353], [-3.077, 1.773, 5.358], [-7.689, 4.452, 7.215], [-9.231, 1.786, 7.217], [-10.773, 4.452, 7.217], [-6.154, 1.781, 7.229], [-12.307, 1.78, 7.234], [-4.61, 4.445, 7.242], [-1.544, 4.444, 7.247], [-3.078, 1.773, 7.257], [-9.231, 0.009, 7.846], [-7.697, 2.678, 7.846], [-6.152, 5.334, 7.861], [-10.765, 2.679, 7.849], [-4.622, 2.671, 7.872], [-1.534, 2.669, 7.876], [-0.002, 5.332, 7.868], [-3.078, 5.323, 7.902], [-9.231, 0.012, 9.72], [-7.712, 2.682, 9.728], [-6.149, 5.334, 9.755], [-10.747, 2.682, 9.735], [-4.636, 2.672, 9.772], [-1.524, 2.668, 9.779], [-12.313, 5.331, 9.765], [-3.078, 5.315, 9.82], [-3.082, 1.798, 10.385], [-7.713, 4.461, 10.375], [-6.191, 1.785, 10.385], [-12.272, 1.784, 10.385], [-10.743, 4.459, 10.389], [-9.228, 1.778, 10.459], [-4.65, 4.432, 10.508], [-1.512, 4.43, 10.518], [-3.132, 0.191, 12.15], [-7.282, 2.858, 12.228], [-11.29, 2.864, 12.256], [-11.347, 0.226, 12.346], [-7.233, 0.219, 12.363], [-3.144, 2.857, 12.42], [-9.296, 4.193, 12.921], [-5.142, 4.235, 12.889], [-1.126, 4.242, 12.892], [-1.094, 1.614, 13.113], [-5.174, 1.583, 13.119], [-9.293, 1.452, 13.144], [-7.233, 4.175, 14.442], [-11.349, 4.193, 14.451], [-3.137, 4.333, 14.498], [-7.233, 1.541, 14.644], [-11.348, 1.548, 14.65], [-3.137, 1.602, 14.709], [-5.163, 2.908, 15.274], [-1.11, 2.917, 15.273], [-1.089, 0.279, 15.286], [-5.188, 0.267, 15.288], [-9.293, 2.842, 15.286], [-9.29, 0.171, 15.307], [-3.137, 0.252, 16.764], [-7.228, 0.193, 16.735], [-11.355, 0.199, 16.738], [-3.137, 2.954, 16.763], [-7.233, 2.904, 16.728], [-11.35, 2.908, 16.732], [-1.093, 4.249, 17.425], [-5.183, 4.244, 17.425], [-9.291, 4.201, 17.407], [-1.084, 1.592, 17.567], [-5.192, 1.589, 17.567], [-9.291, 1.537, 17.517], [-3.139, 4.252, 18.956], [-7.23, 4.214, 18.931], [-11.354, 4.216, 18.933], [-3.138, 1.6, 19.116], [-7.242, 1.551, 19.09], [-11.341, 1.553, 19.094], [-1.085, 0.249, 19.773], [-5.192, 0.25, 19.773], [-9.292, 0.224, 19.701], [-1.091, 2.912, 19.787], [-5.185, 2.912, 19.786], [-9.292, 2.885, 19.703]]}}, {"contact_face": "(100)", "contact_strains_percent": [5.2, 2.3], "area_angstrom2": 49.2, "formula": "C54Nb14Ni41Si60", "electron_barrier_eV": 1.34, "hole_barrier_eV": 1.57, "interface_energy_J_per_m2": 1.47, "rough_electron_barrier_at_the_opposite_face_eV": 1.2, "k_mesh": [6, 4, 1], "largest_force_eV_per_angstrom": 0.167, "relaxation_settled": true, "thickest_mixed_layer_angstrom": 0.3, "contact_atoms": 55, "contact_atoms_over_3.6_angstrom_from_the_semiconductors": 36, "structure_from_the_learned_potential": {"lattice_angstrom": [[0.0, 5.329, 0.0], [-9.23, 0.0, 0.0], [-2.338, -0.804, 38.736]], "species": ["Nb", "Nb", "Ni", "Ni", "Ni", "Ni", "Ni", "Ni", "Ni", "Nb", "Ni", "Ni", "Ni", "Ni", "Ni", "Nb", "Si", "Si", "Si", "Si", "Si", "C", "C", "C", "C", "C", "C", "Si", "Si", "Si", "Si", "Si", "Si", "C", "C", "C", "C", "C", "C", "Si", "Si", "Si", "Si", "Si", "Si", "C", "C", "C", "C", "C", "C", "Si", "Si", "Si", "Si", "Si", "Si", "C", "C", "C", "C", "C", "C", "Si", "Si", "Si", "Si", "Si", "Si", "C", "C", "C", "C", "C", "C", "Si", "Si", "Si", "Si", "Si", "Si", "C", "C", "C", "C", "C", "C", "Si", "Si", "Si", "Si", "Si", "Si", "C", "C", "C", "C", "C", "C", "Si", "Si", "Si", "Si", "Si", "Si", "C", "C", "C", "C", "C", "C", "Si", "Si", "Si", "Si", "Si", "Si", "C", "C", "C", "C", "C", "C", "Si", "Si", "Si", "Si", "Si", "Si", "Ni", "Ni", "Nb", "Ni", "Ni", "Nb", "Ni", "Si", "Ni", "Ni", "Ni", "Ni", "Ni", "Ni", "Nb", "Nb", "Ni", "Ni", "Ni", "Ni", "Ni", "Ni", "Nb", "Nb", "Ni", "Ni", "Ni", "Ni", "Ni", "Ni", "Nb", "Nb", "Ni", "Ni", "Ni", "Ni", "Ni", "Ni", "Nb", "Nb"], "cartesian_positions_angstrom": [[-8.037, 1.01, -15.996], [-3.422, 0.963, -15.941], [-5.81, 2.339, -16.006], [-5.823, 5.046, -16.003], [-3.091, 3.635, -15.884], [-8.006, 3.652, -15.801], [-1.016, 4.968, -15.752], [-1.034, 2.308, -15.696], [-5.147, 1.07, -14.128], [-4.8, 3.743, -14.13], [-0.153, 0.916, -13.817], [-7.173, 4.916, -13.832], [-7.199, 2.366, -13.828], [-2.628, 2.162, -13.687], [-2.392, 4.923, -13.695], [-0.204, 3.571, -13.446], [-4.118, 0.651, -12.329], [-7.819, 0.956, -12.247], [-1.501, 0.978, -12.148], [-6.324, 3.584, -12.178], [-3.176, 3.566, -12.121], [-0.017, 3.558, -10.48], [-4.564, 0.865, -10.44], [-7.701, 0.892, -10.388], [-1.525, 0.896, -10.309], [-6.183, 3.558, -10.34], [-3.086, 3.539, -10.289], [-6.138, 1.755, -9.799], [-7.765, 4.426, -9.782], [-1.492, 4.417, -9.766], [-9.223, 1.845, -9.768], [-3.068, 1.758, -9.702], [-4.629, 4.439, -9.726], [-6.144, 1.765, -7.902], [-7.704, 4.445, -7.882], [-9.223, 1.783, -7.875], [-1.538, 4.436, -7.868], [-4.623, 4.442, -7.856], [-3.079, 1.77, -7.842], [-7.69, 2.667, -7.248], [-6.167, 5.326, -7.239], [-0.004, 0.004, -7.236], [-1.528, 2.665, -7.225], [-4.621, 2.659, -7.23], [-3.073, 5.32, -7.223], [-6.154, 5.333, -5.349], [-7.689, 2.67, -5.353], [-3.082, 5.323, -5.34], [-4.619, 2.658, -5.345], [-0.002, 0.001, -5.343], [-1.538, 2.664, -5.338], [-7.692, 4.445, -4.719], [0.003, 1.776, -4.719], [-4.619, 4.436, -4.716], [-6.159, 1.777, -4.716], [-1.539, 4.441, -4.713], [-3.075, 1.773, -4.715], [-7.692, 4.441, -2.831], [0.0, 1.776, -2.831], [-4.615, 4.441, -2.831], [-6.153, 1.776, -2.831], [-1.538, 4.441, -2.831], [-3.077, 1.776, -2.831], [0.0, 3.553, -2.204], [-1.538, 0.888, -2.204], [-6.153, 3.553, -2.204], [-7.692, 0.888, -2.204], [-3.077, 3.553, -2.204], [-4.615, 0.888, -2.204], [0.0, 3.553, -0.317], [-1.538, 0.888, -0.317], [-6.153, 3.553, -0.317], [-7.692, 0.888, -0.317], [-3.077, 3.553, -0.317], [-4.615, 0.888, -0.317], [-6.153, 5.329, 0.314], [-7.692, 2.664, 0.314], [-3.077, 5.329, 0.314], [-4.615, 2.664, 0.314], [0.0, 0.0, 0.314], [-1.538, 2.664, 0.314], [-6.153, 5.329, 2.206], [-7.692, 2.664, 2.206], [-3.077, 5.329, 2.206], [-4.615, 2.664, 2.206], [0.0, 0.0, 2.206], [-1.538, 2.664, 2.206], [0.0, 3.553, 2.831], [-1.538, 0.888, 2.831], [-6.153, 3.553, 2.831], [-7.692, 0.888, 2.831], [-3.077, 3.553, 2.831], [-4.615, 0.888, 2.831], [0.003, 3.552, 4.722], [-1.529, 0.894, 4.72], [-6.16, 3.553, 4.715], [-7.696, 0.888, 4.726], [-3.072, 3.553, 4.715], [-4.616, 0.894, 4.714], [-7.693, 4.437, 5.356], [0.004, 1.783, 5.368], [-4.617, 4.444, 5.325], [-6.16, 1.779, 5.344], [-1.535, 4.443, 5.347], [-3.073, 1.776, 5.339], [-1.547, 4.437, 7.238], [-3.074, 1.776, 7.217], [-9.223, 1.794, 7.276], [-4.611, 4.445, 7.201], [-7.696, 4.441, 7.252], [-6.169, 1.786, 7.234], [-1.555, 2.668, 7.888], [-0.013, 5.335, 7.871], [-3.082, 5.328, 7.852], [-6.142, 5.332, 7.844], [-4.614, 2.668, 7.812], [-7.682, 2.674, 7.918], [-1.582, 2.67, 9.803], [-0.014, 5.348, 9.762], [-3.097, 5.302, 9.743], [-6.136, -0.005, 9.73], [-4.607, 2.66, 9.664], [-7.675, 2.666, 9.9], [-0.049, 1.783, 10.463], [-3.149, 1.722, 10.382], [-7.692, 4.503, 10.369], [-1.543, 4.467, 10.45], [-4.623, 4.398, 10.417], [-6.046, 1.733, 10.399], [-2.657, 0.188, 12.464], [-0.29, 1.62, 12.678], [-7.266, 2.829, 12.526], [-4.841, 4.112, 12.634], [-0.42, 4.181, 12.57], [-2.564, 2.864, 12.74], [-4.914, 1.528, 12.529], [-7.595, 0.166, 12.716], [-8.082, 4.174, 14.626], [-8.052, 1.518, 14.683], [-1.02, 2.845, 14.708], [-5.682, 2.836, 14.625], [-3.454, 4.228, 14.68], [-3.473, 1.457, 14.632], [-1.205, 0.18, 14.648], [-5.765, 0.188, 14.668], [-4.909, 1.545, 16.698], [-0.296, 1.531, 16.706], [-4.912, 4.148, 16.703], [-0.292, 4.152, 16.696], [-2.734, 0.185, 16.709], [-7.344, 0.176, 16.691], [-2.59, 2.836, 16.721], [-7.183, 2.857, 16.712], [-3.441, 4.205, 18.762], [-8.068, 4.212, 18.745], [-3.447, 1.473, 18.767], [-8.061, 1.492, 18.742], [-5.601, 2.842, 18.755], [-1.034, 2.849, 18.732], [-5.781, 0.178, 18.74], [-1.176, 0.181, 18.754], [-4.88, 1.521, 20.823], [-0.31, 1.593, 20.747], [-4.867, 4.146, 20.819], [-0.317, 4.108, 20.754], [-2.753, 0.174, 20.835], [-7.348, 0.194, 20.774], [-2.59, 2.833, 20.854], [-7.138, 2.859, 20.784]]}, "structure_relaxed_in_r2scan": {"lattice_angstrom": [[0.0, 5.329, 0.0], [-9.23, 0.0, 0.0], [-2.387, -0.843, 38.753]], "species": ["Nb", "Nb", "Ni", "Ni", "Ni", "Ni", "Ni", "Ni", "Ni", "Nb", "Ni", "Ni", "Ni", "Ni", "Ni", "Nb", "Si", "Si", "Si", "Si", "Si", "C", "C", "C", "C", "C", "C", "Si", "Si", "Si", "Si", "Si", "Si", "C", "C", "C", "C", "C", "C", "Si", "Si", "Si", "Si", "Si", "Si", "C", "C", "C", "C", "C", "C", "Si", "Si", "Si", "Si", "Si", "Si", "C", "C", "C", "C", "C", "C", "Si", "Si", "Si", "Si", "Si", "Si", "C", "C", "C", "C", "C", "C", "Si", "Si", "Si", "Si", "Si", "Si", "C", "C", "C", "C", "C", "C", "Si", "Si", "Si", "Si", "Si", "Si", "C", "C", "C", "C", "C", "C", "Si", "Si", "Si", "Si", "Si", "Si", "C", "C", "C", "C", "C", "C", "Si", "Si", "Si", "Si", "Si", "Si", "C", "C", "C", "C", "C", "C", "Si", "Si", "Si", "Si", "Si", "Si", "Ni", "Ni", "Nb", "Ni", "Ni", "Nb", "Ni", "Si", "Ni", "Ni", "Ni", "Ni", "Ni", "Ni", "Nb", "Nb", "Ni", "Ni", "Ni", "Ni", "Ni", "Ni", "Nb", "Nb", "Ni", "Ni", "Ni", "Ni", "Ni", "Ni", "Nb", "Nb", "Ni", "Ni", "Ni", "Ni", "Ni", "Ni", "Nb", "Nb"], "cartesian_positions_angstrom": [[-8.067, 1.022, -15.99], [-3.438, 0.971, -15.928], [-5.823, 2.364, -15.993], [-5.842, 5.072, -15.993], [-3.114, 3.646, -15.884], [-7.993, 3.667, -15.822], [-1.043, 4.999, -15.778], [-1.074, 2.304, -15.703], [-5.164, 1.1, -14.094], [-4.804, 3.79, -14.109], [-0.154, 0.919, -13.829], [-7.205, 4.923, -13.818], [-7.244, 2.362, -13.823], [-2.668, 2.123, -13.667], [-2.337, 4.924, -13.674], [-0.159, 3.562, -13.035], [-4.12, 0.622, -12.324], [-7.87, 0.947, -12.225], [-1.467, 1.012, -12.123], [-6.357, 3.585, -12.188], [-3.106, 3.565, -12.115], [-0.023, 3.56, -10.498], [-4.552, 0.862, -10.447], [-7.703, 0.892, -10.376], [-1.526, 0.897, -10.29], [-6.186, 3.558, -10.351], [-3.088, 3.544, -10.285], [-6.137, 1.758, -9.808], [-7.755, 4.428, -9.782], [-1.505, 4.425, -9.758], [-9.224, 1.836, -9.756], [-3.064, 1.767, -9.702], [-4.63, 4.436, -9.735], [-6.137, 1.769, -7.901], [-7.704, 4.441, -7.879], [-9.227, 1.782, -7.862], [-1.532, 4.439, -7.86], [-4.626, 4.441, -7.857], [-3.074, 1.768, -7.836], [-7.687, 2.664, -7.252], [-6.164, 5.33, -7.246], [0.001, 0.002, -7.234], [-1.53, 2.669, -7.223], [-4.615, 2.66, -7.232], [-3.076, 5.318, -7.225], [-6.159, 5.329, -5.349], [-7.682, 2.661, -5.353], [-3.076, 5.324, -5.335], [-4.619, 2.667, -5.342], [0.002, 0.002, -5.34], [-1.537, 2.662, -5.334], [-7.691, 4.437, -4.72], [0.005, 1.777, -4.718], [-4.619, 4.442, -4.718], [-6.152, 1.773, -4.718], [-1.535, 4.439, -4.715], [-3.079, 1.775, -4.717], [-7.692, 4.441, -2.831], [0.0, 1.776, -2.831], [-4.615, 4.441, -2.831], [-6.153, 1.776, -2.831], [-1.538, 4.441, -2.831], [-3.077, 1.776, -2.831], [0.0, 3.553, -2.204], [-1.538, 0.888, -2.204], [-6.153, 3.553, -2.204], [-7.692, 0.888, -2.204], [-3.077, 3.553, -2.204], [-4.615, 0.888, -2.204], [0.0, 3.553, -0.317], [-1.538, 0.888, -0.317], [-6.153, 3.553, -0.317], [-7.692, 0.888, -0.317], [-3.077, 3.553, -0.317], [-4.615, 0.888, -0.317], [-6.153, 5.329, 0.314], [-7.692, 2.664, 0.314], [-3.077, 5.329, 0.314], [-4.615, 2.664, 0.314], [0.0, 0.0, 0.314], [-1.538, 2.664, 0.314], [-6.153, 5.329, 2.206], [-7.692, 2.664, 2.206], [-3.077, 5.329, 2.206], [-4.615, 2.664, 2.206], [0.0, 0.0, 2.206], [-1.538, 2.664, 2.206], [0.0, 3.553, 2.831], [-1.538, 0.888, 2.831], [-6.153, 3.553, 2.831], [-7.692, 0.888, 2.831], [-3.077, 3.553, 2.831], [-4.615, 0.888, 2.831], [0.004, 3.552, 4.721], [-1.528, 0.889, 4.72], [-6.149, 3.557, 4.717], [-7.69, 0.884, 4.727], [-3.073, 3.557, 4.712], [-4.613, 0.898, 4.714], [-7.688, 4.434, 5.359], [0.009, 1.782, 5.362], [-4.609, 4.45, 5.337], [-6.156, 1.782, 5.348], [-1.533, 4.442, 5.346], [-3.065, 1.779, 5.338], [-1.529, 4.449, 7.23], [-3.062, 1.772, 7.213], [-9.224, 1.785, 7.271], [-4.611, 4.449, 7.21], [-7.681, 4.431, 7.26], [-6.152, 1.782, 7.236], [-1.549, 2.679, 7.878], [0.005, 5.332, 7.88], [-3.072, 5.325, 7.854], [-6.137, 5.333, 7.864], [-4.595, 2.67, 7.824], [-7.674, 2.66, 7.921], [-1.567, 2.669, 9.782], [-0.01, 5.345, 9.764], [-3.083, 5.294, 9.744], [-6.132, -0.008, 9.744], [-4.59, 2.656, 9.673], [-7.669, 2.666, 9.905], [-0.051, 1.781, 10.476], [-3.127, 1.716, 10.392], [-7.686, 4.512, 10.39], [-1.54, 4.453, 10.463], [-4.613, 4.39, 10.436], [-6.031, 1.737, 10.418], [-2.752, 0.144, 12.47], [-0.428, 1.562, 12.684], [-7.381, 2.764, 12.519], [-4.973, 4.072, 12.65], [-0.552, 4.112, 12.612], [-2.709, 2.833, 12.784], [-5.024, 1.506, 12.562], [-7.712, 0.106, 12.74], [-8.179, 4.123, 14.65], [-8.148, 1.501, 14.695], [-1.13, 2.803, 14.735], [-5.792, 2.804, 14.644], [-3.55, 4.204, 14.709], [-3.557, 1.428, 14.665], [-1.278, 0.137, 14.654], [-5.86, 0.153, 14.698], [-4.995, 1.515, 16.717], [-0.396, 1.491, 16.734], [-5.004, 4.114, 16.726], [-0.39, 4.116, 16.721], [-2.821, 0.154, 16.73], [-7.45, 0.141, 16.715], [-2.682, 2.806, 16.742], [-7.268, 2.815, 16.738], [-3.509, 4.172, 18.791], [-8.146, 4.173, 18.773], [-3.516, 1.444, 18.794], [-8.136, 1.467, 18.774], [-5.671, 2.811, 18.78], [-1.108, 2.815, 18.756], [-5.857, 0.151, 18.75], [-1.253, 0.144, 18.772], [-4.96, 1.481, 20.837], [-0.392, 1.549, 20.773], [-4.951, 4.125, 20.831], [-0.394, 4.087, 20.779], [-2.824, 0.15, 20.856], [-7.399, 0.167, 20.799], [-2.663, 2.803, 20.893], [-7.205, 2.83, 20.814]]}}], "notes_on_the_results": {"notes": ["the chemical potentials given are in the middle of the range that the two crystals allow; the search could add or remove atoms at those, as if from a reservoir, and the interface energy includes what that gained; had the two crystals been their only source, with pure elements left over, the same cells would give about 2.0 J/m², or less if those elements reacted in turn"]}, "run_times": ["structure search with the learned potential PET-MAD, 5 runs (104 to 241 atoms): 501 to 967 s each on 16 vCPUs (AMD EPYC, Intel Xeon).", "r²SCAN relaxation in our DFT code, 4 runs (104 to 208 atoms): 81 to 368 s each on 16 vCPUs (AMD EPYC).", "r²SCAN single point in our DFT code (188 atoms): 1,311 s on 16 vCPUs (AMD EPYC).", "r²SCAN single point in our DFT code, 3 runs (104 to 208 atoms): 73 to 229 s each on 16 vCPUs (AMD EPYC)."]}